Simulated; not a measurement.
{"formula": "K3Bi2PuSe6", "space_group": "C2/m", "property": "band gap", "method": {"name": "HSE06, without phonons or spin–orbit coupling", "program": "dft", "known_error": "We have no test on such magnets, and in our tests on four magnetic dioxides of actinides HSE06 missed the measured gap by 0.3 eV on average."}, "notes": ["The least direct gap is taken within one spin.", "Spin–orbit coupling, which is left out, may narrow this gap.", "In our tests on 266 insulators with bismuth, it took 0.45 eV off the gap in the median, and up to 1.7.", "HSE06 with spin–orbit coupling isn't set up here for magnets.", "Coordinates of k are in the reciprocal axes of the conventional cell.", "The remaining notes are on the crystal's structure and ground state.", "A partly filled 5f shell has several states in r²SCAN, and a calculation can end in one that is up to 0.1 eV per atom above the lowest, with another gap and another ranking of the magnetic orders.", "r²SCAN puts the filled 5f levels of plutonium too high and the empty ones too low, so the real gap may be much wider than r²SCAN's.", "The ground state's two gaps alone don't show whether spin–orbit coupling has inverted the bands.", "r²SCAN+rVV10 can choose the wrong magnetic order, or give one to a crystal that really has none."], "caution": "Some of these results are doubtful; see the notes after them.", "structure": {"cell": {"a": 7.415, "b": 12.823, "c": 7.973, "beta": 108.12}, "sites": [["K", "2a", 0, 0, 0], ["K", "4g", 0, 0.3314, 0], ["Bi", "4h", 0, 0.1665, 0.5], ["Pu", "2d", 0, 0.5, 0.5], ["Se", "4i", 0.239, 0, 0.7158], ["Se", "8j", 0.2371, 0.3342, 0.7131]], "relaxed_in": "r²SCAN+rVV10", "starting_structure": "a calculated one from the Alexandria database"}, "values": {"band_gap_eV": 2.38, "gap_type": "indirect", "valence_top_at": "zone-boundary point k = (0.5, 0.5, 0)", "conduction_bottom_at": "zone-boundary point k = (0, 0, 0.5)", "least_direct_gap_eV": 2.49, "least_direct_gap_at": "zone-boundary point k = (0, 0, 0.5)", "band_gap_with_spin_orbit_eV": null}, "ground_state": {"method": "r²SCAN+rVV10", "program": "dft", "energy_above_hull_meV_per_atom": 0, "band_gap_eV": 1.04, "band_gap_with_spin_orbit_eV": 0.6, "magnetic_order": "ferromagnetic", "kind_of_order_is_decided_in_this_method": false}, "notes_on_the_results": {"notes": ["Both edges belong to the majority spin.", "HSE06's state is the lower of two that were found with the d or f orbitals filled differently, by 1 meV per atom.", "The remaining notes are on the crystal's structure and ground state.", "The ground state's moments on plutonium are the spins alone, without the orbital moments that spin–orbit coupling brings. The real moments on plutonium, and their order, may be quite different, or they may vanish.", "The magnetic order is undecided, since the states that were compared may fill their orbitals differently."]}, "run_times": {"this_property": ["HSE06 single point with band energies, 2 runs (12 atoms, 3×3×3 k-mesh, bands at 7 k-points, spin-polarised): 9.4 to 11 min each on 16 vCPUs (Intel Xeon).", "PBEsol+U single point, 3 runs (12 atoms, 8 k-points, spin-polarised): 22 s to 2.1 min each on 4 vCPUs (Intel Xeon), summing to 3.4 min.", "PBEsol+U search for the lowest filling of the orbitals (12 atoms, 8 k-points, spin-polarised, light settings): 4.6 min on 4 vCPUs (Intel Xeon).", "Together these used 5.9 vCPU-hours."]}}